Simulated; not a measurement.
{"material": "amorphous SiO₂/largely crystalline HfO₂ with an oxide layer of 75% Mo and 25% Pa", "family": "dipole layers between amorphous silica and largely crystalline hafnia", "design": {"dopant": "Pa", "codopant": "Mo", "share": 75}, "added_cations_1e14_per_cm2": {"Mo": 5.44, "Pa": 1.81}, "method": "Learned potentials made this structure. NEP89 quenched the two films, and PET-MAD relaxed them, and then, with every mass set to 25 u, melted the middle of the stack at 5000 K, held it at 3200 K for 4.5 ps, cooled it to 1400 K in 9 ps and then to 100 K, and relaxed it. r²SCAN at 500 eV (PAW, Γ point, dipole correction) then relaxed it for up to 12 steps, towards 0.12 eV/Å. Atoms tagged 0 stayed where the potentials put them, and those tagged 2 moved as one body. The undoped stacks' and crystalline oxides' values were calculated beforehand in the DFT code, with the same PAW files. A threshold shift is the vacuum step of a blank, which is the same stack with a layer of HfO₂, less this stack's.", "check_against_measurements": "This method missed its check: for six elements, differences between mean shifts were 0.32 V off, where 0.25 was allowed and predicting no change gives 0.44. That supports a large change's direction, and not its size. The other quantities are unchecked. No measured shift was compared for Mo. No measured shift was compared for Pa.", "limits": "There is no silicon channel, gate metal or fixed charge, and the layer was put at the interface by hand. The potentials have no explicit long-range electrostatics. PET-MAD's energies favour large dipoles more than r²SCAN's do, so it probably exaggerates differences between layers. The slab's free faces can set its gap. The melt's height is fixed by an assumed volume for each oxide, which the added thickness mostly repeats.", "note": "This is one small glass. Its step scatters from glass to glass by 0.6 to 1.2 V, depending on the layer, so only the mean of many is a prediction. A state's shares are as the DFT code divides it among the atoms, and another division would give other shares.", "zero_of_the_shifts": "The blank only adds HfO₂ to HfO₂, which should shift nothing, yet its vacuum step lies 0.26 ± 0.05 V from that of the stack with no layer, for an unknown cause. So the zero of these shifts is unsure by about that much, and those from the blank were mostly more negative than the measured ones. This layer's mean shift is negative from the blank and positive from the stack with no layer, so the calculation doesn't show which way it moves a threshold.", "threshold_shift_of_all_cells_V": {"mean": -0.238, "standard_error": 0.08, "cells": 124, "mean_from_the_stack_with_no_layer": 0.026}, "r2SCAN": {"vacuum_step_hafnia_less_silica_eV": -3.028, "slab_gap_eV": 1.051, "highest_filled_state_shares": {"O": 0.97, "Si": 0.01, "Hf": 0.0, "Pa": 0.0, "Mo": 0.02}, "lowest_empty_state_shares": {"O": 0.39, "Si": 0.0, "Hf": 0.02, "Pa": 0.03, "Mo": 0.56}, "threshold_shift_V": 1.733, "largest_force_left_eV_per_angstrom": 0.057, "dopants": {"Mo": {"effective_coordination_number": 4.06, "oxygen_bond_angstrom": 1.792, "share_of_its_oxygens_on_Si": 0.27, "share_of_its_oxygens_on_Hf": 0.38}, "Pa": {"effective_coordination_number": 5.79, "oxygen_bond_angstrom": 2.211, "share_of_its_oxygens_on_Si": 0.0, "share_of_its_oxygens_on_Hf": 0.83}}, "Si_O_Si_bridges": 44, "oxygens_on_one_Si": 8, "O_O_bonds": 0}, "structure_from_the_learned_potentials": {"cell_angstrom": [10.5, 10.5, 30.0], "elements": "O O Si O O O O Si O O O Si O O O Si O Si Si O O O O O O O Si O Si Si O O O Si O O Si O Si O Si O O O O Si O O Si O Si O O O O Si O O Si O O Si Si O O Si Si O Si Si O O O O Hf O O O O O O O O O Hf Hf O Hf Hf O O Hf O Hf O O O Hf O Hf Hf O O O O O O Hf Hf O O O Hf Hf O O Hf O Hf O O Hf O O O Hf O O O O Hf Hf O Hf O O O Hf O O O O Hf Hf O O O Pa Mo Pa O O O O Mo O O O O O O O O O O Mo O Mo O O O Mo Mo O O", "tags": "1000100110000110010010110010011010101111100110011111001110000100111100112212111222122212111221121121212122212211121212112222122111122211211121211111111111111111111111111111111", "positions_angstrom": [[6.386, 9.172, 9.648], [10.329, 9.98, 5.236], [3.38, 1.358, 5.939], [6.757, 5.049, 8.133], [0.551, 9.285, 9.853], [6.169, 8.656, 5.436], [4.841, 9.188, 7.618], [3.302, 9.707, 11.756], [4.048, 1.156, 15.037], [3.032, 5.545, 5.011], [8.821, 7.913, 5.312], [7.364, 7.682, 5.979], [7.902, 3.769, 6.164], [8.178, 7.397, 10.031], [2.831, 2.287, 9.93], [0.332, 0.782, 6.054], [10.494, 8.426, 7.344], [4.081, 2.132, 8.934], [10.331, 9.633, 8.434], [9.469, 2.91, 8.16], [0.472, 5.254, 11.888], [4.723, 3.605, 8.76], [6.298, 5.46, 10.489], [5.112, 0.915, 9.307], [10.488, 4.592, 6.456], [1.016, 7.548, 5.045], [9.963, 3.831, 9.423], [3.54, 8.05, 5.673], [9.413, 3.357, 6.6], [4.901, 0.175, 14.069], [7.33, 3.39, 12.886], [0.295, 0.471, 7.658], [10.359, 2.982, 10.751], [10.304, 8.426, 5.714], [4.254, 9.561, 13.059], [1.853, 0.997, 5.619], [0.524, 8.975, 11.447], [10.063, 5.466, 19.2], [3.126, 2.226, 11.536], [8.353, 5.931, 12.14], [0.523, 3.638, 12.082], [9.912, 2.078, 5.732], [6.963, 6.157, 5.676], [6.812, 2.976, 10.114], [0.802, 4.638, 8.916], [3.625, 4.202, 5.777], [1.872, 6.428, 7.176], [2.038, 8.716, 11.918], [7.696, 8.531, 9.008], [3.907, 9.367, 10.281], [6.107, 4.225, 9.4], [10.344, 10.233, 12.289], [3.558, 1.579, 7.546], [3.666, 2.724, 5.088], [4.659, 2.567, 11.796], [5.005, 9.799, 9.156], [2.719, 0.702, 11.917], [4.324, 0.111, 5.472], [2.386, 6.914, 5.693], [5.187, 4.408, 6.145], [7.48, 7.823, 7.579], [9.864, 4.346, 14.69], [4.714, 9.126, 6.017], [2.556, 3.998, 7.001], [10.193, 7.724, 12.033], [9.878, 6.246, 12.56], [7.856, 5.924, 10.602], [8.852, 4.926, 9.798], [6.7, 4.818, 6.522], [1.29, 4.928, 7.412], [9.929, 5.893, 14.166], [8.765, 9.724, 8.814], [6.463, 5.766, 24.925], [1.213, 8.52, 23.164], [8.136, 10.276, 17.2], [1.204, 5.792, 22.973], [0.444, 8.836, 14.648], [2.945, 4.695, 17.509], [2.896, 1.795, 20.634], [4.717, 8.522, 23.152], [4.715, 0.547, 22.967], [6.463, 0.516, 24.92], [7.178, 8.464, 16.804], [2.96, 5.768, 24.918], [9.965, 9.64, 23.462], [8.211, 1.803, 24.557], [1.206, 6.836, 16.718], [8.212, 7.052, 24.554], [6.312, 3.41, 19.578], [9.07, 6.148, 16.915], [6.842, 7.177, 20.981], [4.713, 1.805, 24.551], [4.711, 3.271, 23.162], [4.719, 0.648, 20.692], [9.7, 1.103, 17.286], [9.962, 8.205, 24.989], [8.355, 2.86, 19.64], [10.338, 3.486, 19.727], [6.46, 8.207, 24.976], [4.917, 6.243, 20.804], [4.712, 7.057, 24.546], [10.031, 8.891, 17.251], [6.46, 2.957, 24.986], [4.174, 7.54, 16.656], [1.208, 3.268, 23.161], [9.96, 5.763, 24.925], [8.219, 8.517, 23.164], [1.327, 0.506, 20.878], [9.958, 4.387, 23.454], [9.959, 2.955, 24.982], [6.6, 9.876, 21.341], [9.881, 4.575, 21.435], [8.318, 5.762, 20.685], [2.959, 4.388, 23.454], [9.818, 9.904, 21.358], [2.966, 8.207, 24.975], [3.05, 3.217, 19.041], [9.966, 0.515, 24.933], [4.574, 0.712, 16.957], [1.082, 2.572, 18.536], [2.96, 2.956, 24.981], [2.966, 9.64, 23.45], [8.218, 0.541, 22.976], [4.714, 5.792, 22.969], [1.077, 7.475, 19.164], [1.211, 1.804, 24.553], [2.967, 0.516, 24.918], [7.959, 1.11, 11.554], [2.944, 5.594, 14.789], [0.614, 4.159, 15.772], [8.308, 1.146, 20.875], [6.463, 4.388, 23.456], [8.209, 3.264, 23.162], [1.21, 7.054, 24.553], [10.279, 1.864, 20.963], [6.549, 3.407, 17.398], [8.21, 5.791, 22.972], [1.003, 6.184, 20.83], [6.588, 4.636, 21.282], [3.03, 9.812, 21.283], [1.208, 0.545, 22.972], [8.665, 7.624, 19.06], [6.469, 9.64, 23.451], [8.224, 8.696, 20.74], [8.665, 10.314, 15.061], [4.841, 2.084, 19.042], [4.537, 4.554, 19.776], [1.182, 0.76, 17.12], [6.684, 2.166, 11.916], [3.123, 8.482, 18.759], [0.715, 1.022, 14.882], [2.891, 9.852, 16.974], [8.211, 10.317, 19.339], [2.038, 3.164, 12.296], [2.003, 5.341, 16.153], [1.741, 4.345, 20.306], [5.341, 9.715, 15.399], [1.403, 10.193, 19.068], [8.516, 4.038, 15.569], [5.932, 7.349, 14.264], [7.396, 5.214, 18.824], [6.086, 0.903, 13.328], [10.149, 3.347, 13.45], [2.951, 6.792, 20.953], [6.553, 0.828, 17.127], [10.197, 10.256, 14.148], [6.392, 1.898, 20.994], [10.04, 7.262, 17.922], [3.042, 1.98, 17.318], [4.771, 7.412, 19.209], [9.68, 7.2, 21.276], [7.487, 4.822, 16.947], [5.713, 7.926, 15.828], [6.32, 5.854, 16.279], [4.546, 10.085, 18.957]]}, "structure_after_r2SCAN": {"cell_angstrom": [10.5, 10.5, 30.0], "elements": "O O Si O O O O Si O O O Si O O O Si O Si Si O O O O O O O Si O Si Si O O O Si O O Si O Si O Si O O O O Si O O Si O Si O O O O Si O O Si O O Si Si O O Si Si O Si Si O O O O Hf O O O O O O O O O Hf Hf O Hf Hf O O Hf O Hf O O O Hf O Hf Hf O O O O O O Hf Hf O O O Hf Hf O O Hf O Hf O O Hf O O O Hf O O O O Hf Hf O Hf O O O Hf O O O O Hf Hf O O O Pa Mo Pa O O O O Mo O O O O O O O O O O Mo O Mo O O O Mo Mo O O", "tags": "1000100110000110010010110010011010101111100110011111001110000100111100112212111222122212111221121121212122212211121212112222122111122211211121211111111111111111111111111111111", "positions_angstrom": [[6.403, 9.084, 9.672], [10.329, 9.98, 5.236], [3.38, 1.358, 5.939], [6.757, 5.049, 8.133], [0.621, 9.255, 9.819], [6.169, 8.656, 5.436], [4.841, 9.188, 7.618], [3.415, 9.696, 11.762], [4.559, 1.148, 14.932], [3.032, 5.545, 5.011], [8.821, 7.913, 5.312], [7.364, 7.682, 5.979], [7.902, 3.769, 6.164], [8.239, 7.332, 10.017], [3.016, 2.093, 9.983], [0.332, 0.782, 6.054], [10.494, 8.426, 7.344], [4.194, 2.082, 8.897], [10.331, 9.633, 8.434], [9.469, 2.91, 8.16], [0.601, 5.221, 11.768], [4.723, 3.605, 8.76], [6.355, 5.418, 10.522], [5.312, 0.914, 9.162], [10.488, 4.592, 6.456], [1.016, 7.548, 5.045], [10.012, 3.794, 9.411], [3.54, 8.05, 5.673], [9.413, 3.357, 6.6], [5.271, 0.069, 13.941], [7.595, 3.212, 12.779], [0.295, 0.471, 7.658], [10.531, 2.913, 10.68], [10.304, 8.426, 5.714], [4.441, 9.517, 13.009], [1.853, 0.997, 5.619], [0.675, 8.926, 11.394], [10.625, 5.273, 18.976], [3.306, 2.113, 11.577], [8.476, 5.919, 12.156], [0.744, 3.609, 11.951], [9.912, 2.078, 5.732], [6.963, 6.157, 5.676], [6.833, 2.952, 10.066], [0.82, 4.645, 8.918], [3.625, 4.202, 5.777], [1.872, 6.428, 7.176], [2.191, 8.647, 11.865], [7.729, 8.479, 9.02], [3.966, 9.508, 10.254], [6.123, 4.221, 9.394], [10.59, 10.229, 12.255], [3.558, 1.579, 7.546], [3.666, 2.724, 5.088], [4.856, 2.305, 11.872], [5.09, 9.804, 9.116], [2.766, 0.653, 12.069], [4.324, 0.111, 5.472], [2.386, 6.914, 5.693], [5.187, 4.408, 6.145], [7.48, 7.823, 7.579], [10.233, 4.26, 14.57], [4.714, 9.126, 6.017], [2.556, 3.998, 7.001], [10.337, 7.705, 12.032], [10.028, 6.201, 12.487], [7.916, 5.876, 10.631], [8.882, 4.834, 9.86], [6.7, 4.818, 6.522], [1.29, 4.928, 7.412], [10.195, 5.811, 14.082], [8.779, 9.694, 8.858], [7.077, 5.652, 24.722], [1.826, 8.406, 22.961], [8.621, 10.162, 17.039], [1.818, 5.679, 22.77], [1.011, 8.987, 14.655], [3.288, 4.545, 17.442], [3.612, 1.742, 20.64], [5.33, 8.408, 22.95], [5.329, 0.433, 22.765], [7.077, 0.402, 24.717], [7.622, 8.394, 16.616], [3.574, 5.654, 24.716], [10.579, 9.526, 23.259], [8.825, 1.689, 24.354], [1.626, 6.69, 16.446], [8.825, 6.938, 24.352], [6.882, 3.281, 19.392], [9.52, 6.036, 16.763], [7.46, 7.058, 20.862], [5.326, 1.691, 24.348], [5.325, 3.157, 22.959], [5.33, 0.544, 20.542], [10.275, 0.977, 17.247], [10.576, 8.091, 24.786], [8.923, 2.715, 19.422], [10.889, 3.304, 19.583], [7.074, 8.094, 24.773], [5.562, 6.117, 20.627], [5.326, 6.943, 24.343], [10.528, 8.763, 17.125], [7.074, 2.843, 24.783], [4.602, 7.459, 16.691], [1.822, 3.154, 22.958], [10.574, 5.649, 24.722], [8.832, 8.403, 22.961], [1.918, 0.562, 20.634], [10.572, 4.273, 23.252], [10.573, 2.841, 24.779], [7.218, 9.781, 21.158], [10.474, 4.454, 21.227], [8.913, 5.651, 20.482], [3.573, 4.274, 23.252], [10.397, 9.801, 21.162], [3.58, 8.093, 24.773], [3.624, 3.063, 18.93], [10.58, 0.401, 24.731], [5.073, 0.674, 16.828], [1.723, 1.985, 18.881], [3.574, 2.842, 24.779], [3.579, 9.526, 23.248], [8.832, 0.427, 22.774], [5.328, 5.678, 22.766], [1.636, 7.272, 18.921], [1.825, 1.69, 24.351], [3.581, 0.402, 24.715], [8.202, 1.05, 11.25], [3.506, 5.43, 14.709], [1.041, 4.077, 15.582], [8.867, 1.016, 20.709], [7.076, 4.275, 23.253], [8.823, 3.15, 22.959], [1.823, 6.94, 24.35], [10.765, 1.8, 20.969], [6.938, 3.337, 17.241], [8.824, 5.678, 22.77], [1.582, 6.044, 20.602], [7.186, 4.524, 21.093], [3.626, 9.703, 21.058], [1.822, 0.431, 22.77], [9.23, 7.43, 18.925], [7.083, 9.526, 23.248], [8.841, 8.578, 20.548], [9.152, 10.329, 14.988], [5.402, 1.96, 18.852], [5.115, 4.43, 19.613], [1.7, 0.51, 17.027], [6.924, 2.022, 11.781], [3.72, 8.389, 18.806], [1.166, 1.128, 14.875], [3.416, 9.783, 16.912], [8.768, 10.176, 19.16], [2.279, 3.209, 12.204], [2.47, 5.181, 15.995], [2.296, 4.198, 20.112], [5.685, 9.615, 15.308], [1.974, 9.909, 18.997], [8.934, 3.894, 15.491], [6.134, 7.252, 14.172], [7.909, 5.11, 18.668], [6.516, 0.624, 13.155], [10.424, 3.254, 13.338], [3.544, 6.712, 20.682], [7.068, 0.737, 16.98], [10.691, 10.352, 14.09], [6.969, 1.811, 20.828], [10.586, 7.104, 17.716], [3.466, 1.895, 17.201], [5.451, 7.393, 19.14], [10.307, 7.064, 21.082], [7.908, 4.739, 16.803], [6.082, 7.834, 15.742], [6.77, 5.819, 16.15], [5.128, 9.988, 18.826]]}, "run_times": ["melt and quench of 2 cells with the learned potential PET-MAD, 64 runs (175 atoms): 2,319 to 5,600 s each on 4 vCPUs (AMD EPYC, Intel Xeon).", "r²SCAN relaxation, 127 runs (175 atoms): 278 to 2,631 s each on 16 vCPUs (AMD EPYC, Intel Xeon).", "HSE06 single point, 4 runs (175 atoms): 526 to 1,227 s each on 16 vCPUs (AMD EPYC, Intel Xeon)."]}